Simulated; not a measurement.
{"formula": "BiTeSe", "space_group": "C2/m", "property": "refractive index and optical absorption", "method": {"name": "r²SCAN+rVV10 by independent particles, moved to HSE06's gap, without excitons, local fields, phonons or spin–orbit coupling", "program": "dft", "known_error": "In our test on PbTe, whose gap spin–orbit coupling nearly closes, this method falsely made it a solar cell of 28% efficiency."}, "notes": ["Local fields, which are strong in a molecule or a molecular ion, would lower the index most along its bonds, and can halve the birefringence. If p, d or f levels of Bi and Te form a band edge, spin–orbit coupling mixes them, which can shrink the spread between polarisations.", "The onsets share the error of HSE06's gap. In our tests on 56 compounds of Tl, Pb or Bi, HSE06 without spin–orbit coupling missed the measured gap by 0.5 eV on average, and was usually too wide.", "Coordinates of k are in the reciprocal axes of the conventional cell.", "The remaining notes are on the crystal's structure and ground state.", "The ground state's two gaps alone don't show whether spin–orbit coupling has inverted the bands.", "Without spin–orbit coupling, the gap in r²SCAN+rVV10 of a compound of Pb, Bi or Po can be far wider than the real one, as it is in PbTe and Bi₂Te₃.", "With spin–orbit coupling a gap in r²SCAN+rVV10 is usually too narrow, unless the bands are inverted, so it needn't be nearer the real one than the gap without."], "caution": "Some of these results are doubtful; see the notes after them.", "values": {"refractive_index_at_long_wavelengths": 4.29, "electronic_permittivity": 18.4, "refractive_index_at_589_nm": 4.34, "refractive_index_at_589_nm_by_polarisation": {"at 9° from c": 3.8, "nearly perpendicular to the bc plane": 4.34, "along b": 4.82}, "birefringence_at_long_wavelengths": 1.63, "birefringence_at_589_nm": 1.018, "abbe_number": null, "onset_of_direct_absorption_at_1_per_μm_eV": 0.76, "onset_above_band_gap_eV": 0.09, "onset_of_direct_absorption_at_10_per_μm_eV": 0.81, "direct_absorption_at_589_nm_per_μm": 15, "efficiency_of_an_ideal_solar_cell_0.5_μm_thick_by_direct_absorption_percent": 21.0}, "structure": {"cell": {"a": 15.95, "b": 4.333, "c": 5.95, "beta": 106.44}, "sites": [["Bi", "4i", 0.1621, 0, 0.2492], ["Te", "4i", 0.4809, 0, 0.7525], ["Se", "4i", 0.2086, 0, 0.7227]], "relaxed_in": "r²SCAN+rVV10", "starting_structure": "a calculated one from the Alexandria database"}, "ground_state": {"method": "r²SCAN+rVV10", "program": "dft", "energy_above_hull_meV_per_atom": 52, "magnetic_order": "none"}, "notes_on_the_results": {"notes": ["Spin–orbit coupling takes much of HSE06's gap, so this spectrum, which lacks it, may be far from the real one.", "Every transition is moved up by 0.29 eV, which makes the least direct gap 0.76 eV, as in HSE06. The band gap in HSE06 is 0.68 eV, and without phonons nothing is absorbed between the two.", "The transition across r²SCAN+rVV10's least direct gap, at the zone-boundary point k = (1, 0, −0.5), is allowed: its Kane energy 2|p|²/m is 3.12 eV, as a mean over polarisations.", "Some polarisation reaches 1 per μm at 0.76 eV, and at 1.29 eV all of them do, a spread of 0.53 eV. The first polarisation lies at 5° from c and the last nearly perpendicular to the bc plane, 89° apart.", "Up to 8 eV, the mean ε₂, smoothed, has peaks of 12 at 0.9 eV and 25 at 3.6 eV.", "Light of 589 nm lies above the direct gap, so the index there is the real part of a complex one, which we haven't tested and which can change fast with the wavelength. The mean index rises by 0.7939 from 656 to 486 nm, for an Abbe number of 4.2, which doesn't count, since the crystal absorbs at or near those wavelengths.", "Sunlight (AM1.5G) offers 61.1 mA/cm² above the band gap of 0.68 eV, of which a film 500 nm thick on a mirror, with no reflection at its front, absorbs 57.0 by direct transitions. With only the radiative loss of a perfect absorber with that gap, a film's efficiency would be 21.0%.", "Spin–orbit coupling, which is left out, narrows the least direct gap by 0.41 eV, and may move the onsets by as much. A solar cell's efficiency could be far from this one.", "Spin–orbit coupling may invert these bands, which would make this spectrum's edge false."]}, "run_times": {"this_property": ["HSE06 single point with band energies (6 atoms, 100 k-points, bands at 8 k-points): 27 s on 16 vCPUs (AMD EPYC).", "r²SCAN+rVV10 single point with independent-particle optics, 2 runs (6 atoms, 200 k-points): 25 s (1 k-point for the optics, 9 empty bands) and 17 min (35 empty bands) on 4 vCPUs (AMD EPYC).", "Together these used 76 vCPU-minutes."]}}